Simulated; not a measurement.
{"formula": "InTiNbO6", "space_group": "P-31c", "property": "relaxed structure and formation energy", "method": {"name": "r²SCAN", "program": "dft", "known_error": "On oxides and halides in our tests, it missed measured formation enthalpies by 0.07 eV per atom and volumes by 1% on average. Its competing phases and elements may have used any of our builds. Put on one zero, their energies agreed within 0.13 meV per atom in nine of ten, but about one magnetic run in fifty ended in another state."}, "notes": ["A learned potential took the relaxation's first steps, and DFT finished it. No distortion of lower symmetry was looked for, except any that an order of spins or orbitals brings, so the crystal may be unstable against one.", "The hull is built from a list of measured and predicted phases of these elements, in the same method. Most of those were relaxed by a learned potential and then loosely by DFT, which in a few left the potential's cell as it was.", "In our tests the cohesive energies of 22 transition metals missed by 0.4 eV per atom on average, and a compound carries its elements' errors in proportion.", "Our list of phases has no other structure of this formula, so none was compared.", "In a wide-gap oxide of Ti, V, Nb, Ta, Mo or W, the gap in r²SCAN is typically 0 to 15% below the measured edge of absorption, by our tests."], "values": {"formation_energy_eV_per_atom": -2.739, "energy_above_hull_meV_per_atom": 43, "cohesive_energy_eV_per_atom": 6.13, "band_gap_eV": 3.01, "gap_is_direct": false, "least_direct_gap_eV": 3.2, "density_g_per_cm3": 5.58, "volume_Å3_per_atom": 11.62, "magnetic_order": "none", "dimensions_of_bonding": 3, "is_polar": false, "nearest_neighbours_Å": {"Ti–O": 1.96, "Nb–O": 1.98, "In–O": 2.19}, "neighbours": {"In": "6 O at 2.19 Å [InO₆ octahedron]", "Ti": "6 O at 1.96 Å [TiO₆ octahedron, angles 83 to 94°]", "Nb": "6 O at 1.98 Å [NbO₆ octahedron, angles 82 to 94°]", "O": "1 Ti at 1.96 Å, 1 Nb at 1.98 Å and 1 In at 2.19 Å"}, "shortest_distances_of_other_pairs_Å": {"Ti–Nb": 2.97, "In–Ti": 3.75, "In–Nb": 3.75}, "lowest_mixture_of_other_formulas": [{"formula": "InNbO4", "space_group": "P2/c", "share_of_atoms": 0.667, "formation_energy_eV_per_atom": -2.51, "structure_is_from": "the Materials Project"}, {"formula": "TiO2", "space_group": "I4_1/amd", "share_of_atoms": 0.333, "formation_energy_eV_per_atom": -3.326, "structure_is_from": "the Materials Project"}], "energy_above_that_mixture_meV_per_atom": 43}, "structure": {"cell": {"a": 5.138, "c": 9.151}, "sites": [["In", "2b", 0, 0, 0], ["Ti", "2c", "1/3", "2/3", 0.25], ["Nb", "2d", "2/3", "1/3", 0.25], ["O", "12i", 0.0037, 0.3544, 0.1351]], "relaxed_in": "r²SCAN", "before_relaxation": {"source": "a calculated one from the Alexandria database", "space_group": "P-31c", "cell": {"a": 5.198, "c": 9.292}, "sites": [["In", "2b", 0, 0, 0], ["Ti", "2c", "1/3", "2/3", 0.25], ["Nb", "2d", "2/3", "1/3", 0.25], ["O", "12i", 0.0054, 0.3551, 0.1351]]}}, "notes_on_the_results": {"notes": ["Through its 6 O, In shares corners with 6 Ti and 6 Nb. Through its 6 O, Ti shares edges with 3 Nb, and corners with 6 In. Through its 6 O, Nb shares edges with 3 Ti, and corners with 6 In.", "The formation energy is relative to tetragonal In, ω-Ti (lower in r²SCAN than its usual form), bcc Nb and O₂ molecules.", "The TiO₂ in the mixture lies 14 meV per atom below its usual form, which is in space group P4_2/mnm (COD 9001681).", "No moments survive from a start with parallel spins.", "The band gap is indirect, from a point near k = (0.17, 0.08, 0) to a point near k = (0.34, 0.31, 0.49). The least direct gap lies at a point near k = (0.62, −0.29, 0.4). Here k is in the reciprocal axes of the conventional cell."]}, "run_times": {"relaxation_and_ground_state": ["The learned potential PET-MAD, first guess at the structure, which DFT may not use (18 atoms): 12 s on 4 vCPUs (Intel Xeon).", "r²SCAN single point, 2 runs (18 atoms): 10 s (48 k-points, spin-polarised) and 15 s (256 k-points) on 4 vCPUs (AMD EPYC).", "r²SCAN relaxation (18 atoms, 48 k-points, 5 steps): 12 s on 4 vCPUs (AMD EPYC).", "r²SCAN single point with band energies, 3 runs (18 atoms, 48 k-points): from 15 s (bands at 42 k-points) to 18 s (bands at 54 k-points) on 4 vCPUs (AMD EPYC), summing to 49 s.", "Together these used 6.5 vCPU-minutes."]}}